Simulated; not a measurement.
{"material": "amorphous Si₀.₆Sc₀.₄O₁.₈ on Si₃Ge", "family": "amorphous insulators on silicon, germanium and other cubic channels", "design": {"channel": "Si3Ge", "host": "Si", "guest": "Sc", "share": 0.4, "nitrogen": 0}, "what": "one cell of amorphous Si₀.₆Sc₀.₄O₁.₈", "formula": "Sc16O72Si24", "method": "Quenched from the melt with the learned potential PET-MAD, which also gave the vibrations, and relaxed with its cell in r²SCAN (our DFT code). The gap with vibrations is from one snapshot, so its difference from the gap at rest is noisy. A gap is at Γ. It passes over one filled level for every 20 anions, and up to as many empty ones that are spread over fewer than ten atoms. The optical permittivity is from r²SCAN in VASP.", "check_against_measurements": {"summary": "This method failed its check, against internal photoemission from one group on 12 channels and photoemission from seven groups on silicon. Between channels, a change in the insulator's conduction edge over the channel's valence edge was 0.68 eV off (root mean square), where 0.5 was allowed and predicting no change gives 0.70. A change of insulator was 0.69 eV off for electrons, against 0.64, and 0.87 for holes, against 0.92. Without silica, both were about twice as far off as predicting no change. Against internal photoemission, the conduction edges of insulators other than silica lay 0.5 eV too low on silicon, on average, and 0.5 eV too high on germanium. Barriers for holes were 0.7 eV too high on average, and Al₂O₃'s and HfO₂'s on silicon 0.9 to 2.3 eV too high. Nine of the alloy channels weren't compared, SiGe among them. The channel's gap, which the barrier for electrons subtracts, is unchecked, as are the density, the permittivity and the bonds.", "properties": {}}, "caveats": ["By our own rule, a cell is partly crystallised if its cations' strongest Bragg peak is over half a perfect crystal's. Glassy ones have 0.15 to 0.4 of it, and some lie between.", "The hybrid's gaps of these glasses can miss those of real films by about 2 eV either way. Silica's is 9.9 eV against a measured 8.9 (Afanas'ev and Stesmans, 2000)."], "quench_ps": 14.1, "partly_crystallised": false, "density_g_cm3": 2.664, "optical_permittivity_zz": 2.691, "gap_ev": {"r2scan": 5.076, "hse06": 6.209, "dielectric_dependent_pbe0": 8.236, "dielectric_dependent_pbe0_with_vibrations": 7.659}, "cations": {"Sc": {"anions_around": 5.75, "median_bond_angstrom": 2.143}, "Si": {"anions_around": 4.0, "median_bond_angstrom": 1.62}}, "largest_force_left_ev_angstrom": 0.024, "structure_from_learned_potential": {"lattice_angstrom": [[11.708, 0.0, 0.0], [0.0, 11.708, 0.0], [0.0, 0.0, 11.708]], "sites_fractional": [["Sc", 0.2928, 0.9691, 0.4029], ["O", 0.7217, 0.3795, 0.5329], ["Si", 0.4719, 0.3231, 0.1268], ["O", 0.4452, 0.4565, 0.0835], ["Si", 0.5292, 0.5661, 0.104], ["Sc", 0.682, 0.8484, 0.7665], ["Sc", 0.8838, 0.9765, 0.2363], ["O", 0.8858, 0.3431, 0.7164], ["O", 0.5341, 0.5933, 0.2418], ["O", 0.9053, 0.6222, 0.1063], ["O", 0.4591, 0.3539, 0.4974], ["Si", 0.9751, 0.1884, 0.1473], ["Si", 0.6841, 0.0805, 0.8564], ["O", 0.6202, 0.5493, 0.4418], ["O", 0.0356, 0.4348, 0.8373], ["O", 0.2354, 0.846, 0.3111], ["O", 0.1898, 0.8784, 0.7671], ["Si", 0.0134, 0.3954, 0.7049], ["O", 0.8932, 0.2851, 0.0934], ["Sc", 0.1356, 0.2077, 0.3319], ["O", 0.9376, 0.0696, 0.0893], ["O", 0.3263, 0.2429, 0.6449], ["Sc", 0.9976, 0.9318, 0.0044], ["Si", 0.5047, 0.8483, 0.5088], ["O", 0.1298, 0.6381, 0.7845], ["O", 0.613, 0.9161, 0.0695], ["O", 0.5522, 0.2151, 0.6461], ["O", 0.1641, 0.0966, 0.7144], ["O", 0.5041, 0.6216, 0.8271], ["O", 0.8289, 0.1645, 0.5533], ["Si", 0.733, 0.8747, 0.0114], ["Si", 0.4488, 0.3076, 0.6284], ["O", 0.0126, 0.8871, 0.2766], ["O", 0.9534, 0.148, 0.2862], ["O", 0.8126, 0.803, 0.4764], ["Si", 0.856, 0.7251, 0.5796], ["Sc", 0.7483, 0.2484, 0.6597], ["O", 0.8077, 0.4366, 0.9555], ["Si", 0.1307, 0.8374, 0.2233], ["O", 0.0533, 0.4912, 0.2113], ["O", 0.7224, 0.7627, 0.9297], ["O", 0.9961, 0.7166, 0.5839], ["Si", 0.193, 0.209, 0.6232], ["Sc", 0.8596, 0.2397, 0.4101], ["O", 0.4876, 0.6812, 0.0416], ["O", 0.6595, 0.5428, 0.0667], ["Sc", 0.3592, 0.4193, 0.3703], ["Si", 0.3354, 0.6529, 0.5211], ["Si", 0.5088, 0.9568, 0.9829], ["Si", 0.4968, 0.5443, 0.7128], ["O", 0.9923, 0.3482, 0.3814], ["Sc", 0.2609, 0.1047, 0.1061], ["O", 0.0767, 0.8006, 0.9433], ["O", 0.7437, 0.9237, 0.305], ["Si", 0.0392, 0.6007, 0.1261], ["Si", 0.6551, 0.5789, 0.3074], ["Sc", 0.8921, 0.3048, 0.9009], ["O", 0.3446, 0.575, 0.4105], ["Si", 0.7228, 0.8083, 0.3708], ["O", 0.0708, 0.5651, 0.4181], ["O", 0.7562, 0.9706, 0.9071], ["O", 0.3845, 0.781, 0.4983], ["O", 0.3818, 0.9718, 0.0298], ["O", 0.1569, 0.9205, 0.111], ["O", 0.7164, 0.2309, 0.3311], ["O", 0.0984, 0.5609, 0.0063], ["O", 0.6021, 0.296, 0.0905], ["O", 0.4744, 0.3417, 0.2693], ["O", 0.8103, 0.5953, 0.5595], ["O", 0.11, 0.3068, 0.6655], ["O", 0.4145, 0.6053, 0.6238], ["O", 0.0233, 0.2046, 0.8667], ["O", 0.3221, 0.7395, 0.909], ["O", 0.3708, 0.0056, 0.7191], ["Si", 0.0742, 0.451, 0.3399], ["O", 0.8221, 0.7859, 0.6984], ["O", 0.7501, 0.1993, 0.8441], ["Si", 0.699, 0.5155, 0.553], ["Si", 0.4539, 0.7191, 0.9136], ["O", 0.1101, 0.7067, 0.1805], ["O", 0.7364, 0.6891, 0.2986], ["O", 0.2564, 0.0939, 0.2849], ["O", 0.2193, 0.9517, 0.5512], ["O", 0.9938, 0.9808, 0.8338], ["O", 0.6644, 0.0267, 0.7284], ["O", 0.9316, 0.6376, 0.861], ["O", 0.8459, 0.8741, 0.0878], ["O", 0.5638, 0.8546, 0.6344], ["O", 0.5923, 0.7986, 0.417], ["O", 0.1733, 0.0524, 0.9422], ["Sc", 0.8047, 0.6079, 0.976], ["Si", 0.0791, 0.6074, 0.5493], ["O", 0.5595, 0.0723, 0.9193], ["O", 0.1975, 0.3781, 0.3425], ["O", 0.1712, 0.1738, 0.4945], ["O", 0.1122, 0.2091, 0.1495], ["Sc", 0.6154, 0.3433, 0.3778], ["O", 0.5159, 0.848, 0.8855], ["Sc", 0.5113, 0.0413, 0.6434], ["Sc", 0.7405, 0.3857, 0.109], ["Si", 0.2438, 0.9696, 0.6823], ["Sc", 0.0387, 0.7802, 0.7807], ["O", 0.7125, 0.4565, 0.274], ["O", 0.2057, 0.6567, 0.5669], ["O", 0.0287, 0.5008, 0.6198], ["O", 0.3739, 0.2315, 0.0962], ["Sc", 0.2347, 0.8731, 0.9473], ["O", 0.4643, 0.9806, 0.4833], ["O", 0.4585, 0.4107, 0.7226], ["Si", 0.0831, 0.0868, 0.8418], ["Si", 0.054, 0.5704, 0.876], ["O", 0.6286, 0.5412, 0.6685]]}, "structure_after_r2scan": {"lattice_angstrom": [[11.442, -0.327, -0.133], [-0.327, 11.751, 0.05], [-0.133, 0.05, 11.809]], "sites_fractional": [["Sc", 0.301, 0.9646, 0.404], ["O", 0.7108, 0.3844, 0.5443], ["Si", 0.485, 0.3087, 0.1326], ["O", 0.4473, 0.4352, 0.081], ["Si", 0.5269, 0.5519, 0.1023], ["Sc", 0.6878, 0.8502, 0.7664], ["Sc", 0.889, 0.9718, 0.2315], ["O", 0.8854, 0.3465, 0.7249], ["O", 0.5237, 0.5713, 0.2426], ["O", 0.9017, 0.5858, 0.1115], ["O", 0.4606, 0.3628, 0.4889], ["Si", 0.9813, 0.1874, 0.1471], ["Si", 0.6888, 0.0769, 0.865], ["O", 0.6113, 0.5505, 0.4429], ["O", 0.0443, 0.4427, 0.8392], ["O", 0.2422, 0.845, 0.3053], ["O", 0.1837, 0.8858, 0.7617], ["Si", 0.0163, 0.4008, 0.709], ["O", 0.9069, 0.289, 0.0955], ["Sc", 0.1481, 0.2098, 0.3307], ["O", 0.9341, 0.0712, 0.0856], ["O", 0.3134, 0.2367, 0.611], ["Sc", 0.997, 0.9404, 0.9968], ["Si", 0.5087, 0.8544, 0.5108], ["O", 0.1257, 0.6523, 0.7821], ["O", 0.6137, 0.9001, 0.0706], ["O", 0.543, 0.2206, 0.6421], ["O", 0.1582, 0.1033, 0.7126], ["O", 0.4844, 0.6142, 0.8252], ["O", 0.8261, 0.1689, 0.5663], ["Si", 0.7333, 0.8641, 0.0114], ["Si", 0.4395, 0.3093, 0.6141], ["O", 0.0165, 0.888, 0.2848], ["O", 0.9623, 0.1406, 0.2824], ["O", 0.8107, 0.809, 0.4743], ["Si", 0.8555, 0.7308, 0.5755], ["Sc", 0.7448, 0.2523, 0.6653], ["O", 0.8028, 0.4323, 0.9558], ["Si", 0.1286, 0.8407, 0.2233], ["O", 0.0839, 0.4939, 0.2095], ["O", 0.722, 0.7568, 0.9245], ["O", 0.9972, 0.7194, 0.5746], ["Si", 0.1723, 0.2127, 0.6138], ["Sc", 0.8848, 0.2198, 0.4197], ["O", 0.4813, 0.6629, 0.0388], ["O", 0.6626, 0.5426, 0.0758], ["Sc", 0.3831, 0.4437, 0.3549], ["Si", 0.3327, 0.66, 0.5163], ["Si", 0.5088, 0.9442, 0.9846], ["Si", 0.4855, 0.5434, 0.7086], ["O", 0.9966, 0.3476, 0.3655], ["Sc", 0.2607, 0.0945, 0.1112], ["O", 0.0658, 0.8077, 0.9381], ["O", 0.7429, 0.9259, 0.3007], ["Si", 0.0426, 0.5951, 0.1259], ["Si", 0.6513, 0.5742, 0.3107], ["Sc", 0.8973, 0.3086, 0.9072], ["O", 0.339, 0.5899, 0.4034], ["Si", 0.7178, 0.8112, 0.3682], ["O", 0.0693, 0.5619, 0.4168], ["O", 0.7591, 0.9657, 0.912], ["O", 0.3785, 0.7933, 0.5007], ["O", 0.3804, 0.9588, 0.0295], ["O", 0.1532, 0.9261, 0.1117], ["O", 0.7365, 0.2295, 0.3435], ["O", 0.1018, 0.5726, 0.005], ["O", 0.6205, 0.295, 0.104], ["O", 0.4816, 0.3288, 0.2719], ["O", 0.8041, 0.6012, 0.5597], ["O", 0.1143, 0.3171, 0.6709], ["O", 0.4172, 0.611, 0.6136], ["O", 0.0274, 0.2101, 0.8677], ["O", 0.3099, 0.7338, 0.9164], ["O", 0.3716, 0.0161, 0.7263], ["Si", 0.0888, 0.4515, 0.3386], ["O", 0.8314, 0.7909, 0.6956], ["O", 0.7544, 0.1988, 0.8531], ["Si", 0.6882, 0.5178, 0.5573], ["Si", 0.4428, 0.7087, 0.9144], ["O", 0.0968, 0.714, 0.1761], ["O", 0.7253, 0.6935, 0.2963], ["O", 0.2617, 0.0932, 0.2956], ["O", 0.223, 0.9747, 0.5491], ["O", 0.9844, 0.987, 0.8275], ["O", 0.6654, 0.029, 0.7361], ["O", 0.9272, 0.6335, 0.8603], ["O", 0.8499, 0.8634, 0.088], ["O", 0.5684, 0.8547, 0.636], ["O", 0.5864, 0.8016, 0.4168], ["O", 0.1684, 0.0517, 0.9402], ["Sc", 0.8018, 0.601, 0.9735], ["Si", 0.0746, 0.6087, 0.5455], ["O", 0.5641, 0.0631, 0.9281], ["O", 0.2139, 0.383, 0.3507], ["O", 0.1121, 0.1797, 0.4952], ["O", 0.1234, 0.2059, 0.1505], ["Sc", 0.6277, 0.332, 0.382], ["O", 0.5111, 0.8388, 0.8863], ["Sc", 0.5131, 0.0466, 0.6465], ["Sc", 0.7616, 0.3951, 0.1207], ["Si", 0.2407, 0.9825, 0.682], ["Sc", 0.0263, 0.7846, 0.7755], ["O", 0.7171, 0.4594, 0.2844], ["O", 0.205, 0.659, 0.5683], ["O", 0.0224, 0.5038, 0.62], ["O", 0.3889, 0.2098, 0.0976], ["Sc", 0.2324, 0.8722, 0.9419], ["O", 0.4764, 0.9871, 0.4857], ["O", 0.4391, 0.4095, 0.7103], ["Si", 0.0801, 0.0936, 0.8388], ["Si", 0.0558, 0.5789, 0.8752], ["O", 0.6223, 0.5455, 0.6728]]}, "run_times": ["r²SCAN and HSE06 on the channel's crystal in our DFT code (8 atoms): 120 s on 16 vCPUs (Intel Xeon).", "melt, quench and vibrations of the glass with PET-MAD, 6 runs (112 atoms): 978 to 3,005 s each on 4 vCPUs (AMD EPYC, Intel Xeon).", "r²SCAN relaxation of the glass in our DFT code, 6 runs (112 atoms): 117 to 459 s each on 16 vCPUs (AMD EPYC).", "levels of the glass in our DFT code, once with HSE06 and twice with dielectric-dependent PBE0, 6 runs (112 atoms): 226 to 379 s each on 16 vCPUs (AMD EPYC, Intel Xeon).", "melt and quench of the insulator on the channel with PET-MAD, 10 runs (230 atoms): 739 to 1,577 s each on 16 vCPUs (AMD EPYC, Intel Xeon).", "r²SCAN relaxation of the stack in our DFT code, 10 runs (230 atoms): 139 to 426 s each on 16 vCPUs (AMD EPYC, Intel Xeon)."]}